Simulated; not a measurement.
{"formula": "AgScS2", "space_group": "P-3m1", "property": "lattice thermal conductivity", "of": {"temperature_K": 300}, "method": {"name": "the phonons' Boltzmann equation with three-phonon, four-phonon and isotope scattering, and wave-like tunnelling between branches, on forces from r²SCAN", "program": "The DFT code, phono3py 4.13 and FourPhonon 1.3, with our own scripts for the force constants", "known_error": "In our tests near 300 K, some in PBEsol, crystals that were too anharmonic for this method or had imaginary modes came out at 0.3 to 4 times the measured value."}, "notes": ["The crystal is taken as perfectly ordered, and any mixing of its elements on one kind of site, as in a solid solution, would usually lower the conductivity, and greatly if their masses differ widely.", "Wavevectors q are in the reciprocal axes of the conventional cell.", "The remaining notes are on the crystal's structure and ground state.", "r²SCAN puts Cu's and Ag's filled d levels too high, so such a compound's gap is typically 0.6 to 1.1 eV too narrow, and can close."], "caution": "Some of these results are doubtful; see the notes after them.", "structure": {"cell": {"a": 3.718, "c": 6.434}, "sites": [["Ag", "1a", 0, 0, 0], ["Sc", "1b", 0, 0, 0.5], ["S", "2d", "1/3", "2/3", 0.2739]], "relaxed_in": "r²SCAN", "starting_structure": "a calculated one from the Open Quantum Materials Database"}, "values": {"conductivity_W_per_m_K": null}, "ground_state": {"method": "r²SCAN", "program": "dft", "energy_above_hull_meV_per_atom": 0, "magnetic_order": "none"}, "notes_on_the_results": {"notes": ["The conductivity isn't settled, since at 300 K the calculated widths of its phonons are on average 9.2% of their frequencies, and we trust this perturbation theory only up to 8%. Without four-phonon scattering, whose calculated rates are unsure once they are so high, the mean width would be 5.5%. The fitted force constants give no imaginary phonon.", "The solution itself came to 1.12 W/(m K), as a mean over directions. That and the figures below may be far off, and count as no values. In our tests, crystals that were too anharmonic mostly came out at 0.4 to 0.9 times their measured conductivities, but CuI at 4 times. The force constants were fitted to the forces in 108 randomly displaced supercells, with Born charges found by perturbation theory with r²SCAN.", "By direction, the solution came to 1.42 W/(m K) in the plane of a and b, and 0.54 along c.", "The heat capacity is 1.99 MJ/(m³ K). In displacements as large as classical thermal motion's, the cubic forces are 20% of the harmonic ones. The strongest bonds set that figure, which says little of a loosely held atom. Over all the modes, most of which carry little heat, the phonons' widths are on average 9.2% of their frequencies, and would be 5.5% without four-phonon scattering. Four-phonon collisions make 30% of the scattering of those that carry the heat.", "Half of the heat is carried by phonons below 151 cm⁻¹, and nine tenths below 295, in a spectrum that reaches 380. Half is carried by free paths of over 1.5 nm, in modes that hold 9.3% of the heat capacity. Half is carried by phonons that are faster than 2.6 km/s, and half by those that live longer than 0.51 ps. These medians follow whichever modes still carry the heat, so more scattering can raise them. Those figures are of the mean over directions. In the worst one, half of the heat is carried by modes that hold 1.3% of the heat capacity, and the carriers' velocities have a median component that way of 1.6 km/s, and their lifetimes a median of 0.57 ps. In the best, those are 5.3%, 2.1 km/s and 0.50 ps.", "By frequency, in steps of 50 cm⁻¹ from zero, the shares of the heat are 14, 10, 25, 20, 8, 13 and 8%, with 1% above 350. By branch, counted from the lowest at each wavevector, the first 6 carry 2, 7, 8, 13, 23 and 16%, and the other 6 together 30%.", "These are the 8 modes with the largest shares of the heat on this mesh of 3,971 wavevectors, each with its number of equivalent wavevectors, its frequency, speed and lifetime, and their joint share: branch 3 at q = (0, 0, 1/11), ×2, 25 cm⁻¹, 5.1 km/s, 12 ps, 1.7%; branch 2 at q = (1/19, 0, 0), ×6, 14 cm⁻¹, 2.1 km/s, 14 ps, 1.1%; branch 10 at q = (1/19, 0, 1/11), ×6, 274 cm⁻¹, 12 km/s, 0.57 ps, 0.8%; branch 10 at q = (0, 1/19, 1/11), ×6, 272 cm⁻¹, 12 km/s, 0.58 ps, 0.7%; branch 3 at q = (1/19, 0, 0), ×6, 26 cm⁻¹, 3.4 km/s, 3.5 ps, 0.7%; branch 3 at q = (0, 1/19, 1/11), ×6, 31 cm⁻¹, 3.8 km/s, 2.8 ps, 0.6%; branch 2 at q = (1/19, 0, 1/11), ×6, 19 cm⁻¹, 2.4 km/s, 7.1 ps, 0.6%; branch 2 at q = (0, 1/19, 1/11), ×6, 19 cm⁻¹, 2.1 km/s, 6.5 ps, 0.4%. The modes nearest Γ also stand for the longer waves that the mesh misses, so their shares, and those of the lowest frequencies, depend on the mesh. The four-phonon rates are sampled at random, so the lifetime and share of a mode that is scattered mostly that way can be far off.", "It would be 54% higher without four-phonon scattering, the same with one isotope of each element, and 2% lower by relaxation times, which treat every collision as resisting the flow. Tunnelling between modes gives 20% of it, or 0.22 W/(m K), which is left out of the shares of the heat above. In grains of 100 nm, whose walls scatter every phonon, it is 1.10 W/(m K), or 98% as much. That includes 0.22 W/(m K) of tunnelling, which was calculated again with the walls' scattering added to the modes' widths. Of the heat in those grains, tunnelling aside, half is carried below 152 cm⁻¹ and nine tenths below 296, and the lowest three branches carry 16%. With tunnelling, the conductivity within such a grain is 1.39 W/(m K) along a, 1.39 along b and 0.51 along c. Tunnelling isn't calculated again for the mean values without four-phonon scattering and with one isotope of each element, but is held at 0.22 W/(m K).", "By the fitted force constants, the lowest optical mode at Γ is 41 cm⁻¹, moving the atoms mostly perpendicular to c, with 50% of its kinetic energy on Ag, 26% on S and 24% on Sc; and the lowest mode of the waves that double the cell, at A, is 28 cm⁻¹, moving the atoms mostly perpendicular to c, with 100% of its kinetic energy on Ag. Under 40 cm⁻¹ the fit can be off by tens of cm⁻¹, and can hide a weak instability. A mode can be low because its atoms are heavy, so these shares needn't show which atom is held most loosely.", "At 300 K its phonons are strongly damped. Heat then also shifts their frequencies, which is left out, and can change the value by a third or more.", "A separate calculation of its harmonic spectrum, by frozen waves, found no imaginary mode at its own wavevectors."]}, "run_times": {"this_property": ["Drawing of randomly displaced supercells: 1 s on 4 vCPUs (Intel Xeon).", "r²SCAN single point, 98 runs: from 9 s (16 atoms, 20 k-points) to 34 s (32 atoms, 12 k-points) on 4 vCPUs (AMD EPYC), summing to 33 min.", "r²SCAN single point, 14 runs: from 11 s (28 atoms, 20 k-points) to 22 s (32 atoms, 36 k-points) on 16 vCPUs (AMD EPYC), summing to 3.7 min.", "r²SCAN DFPT permittivity and Born charges with their ground state (4 atoms, 243 k-points, further k-points of its own for the field's response): 34 s on 4 vCPUs (AMD EPYC).", "phono3py and FourPhonon, phonon Boltzmann transport with three-phonon scattering and randomly sampled four-phonon processes, after a fit of force constants to given forces (4 atoms, 3,971 three-phonon q-points): 4.6 min on 16 vCPUs (Intel Xeon).", "Together these used 4.5 vCPU-hours."]}}